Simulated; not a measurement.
{"material": "amorphous Sc₀.₉Al₀.₁O₁.₅ on monolayer MoS₂", "family": "amorphous insulators on monolayer channels", "design": {"channel": "MoS2", "host": "Sc", "guest": "Al", "share": 0.1, "nitrogen": 0}, "what": "one periodic stack of amorphous Sc₀.₉Al₀.₁O₁.₅ and monolayer MoS₂, with two interfaces", "formula": "Al5Mo12Sc43H8O76S24", "method": "A stack is periodic, with one perfect trigonal prismatic sheet of 12 formula units between the two faces of a film of the insulator. The film was melted and quenched alone by the learned potential PET-MAD, with every mass set to 25 u, and four hydrogens on each face, which extra anions balance (two H₂O in an oxide). Restraints kept it within 21 Å, the anions apart, and each hydrogen on an anion near its face. That potential, with D3's dispersion, laid the sheet on the film and set the stack's height. Then r²SCAN+rVV10 relaxed its atoms for up to about eight steps at Γ, and r²SCAN at one other k-point lined up the sheet and the film's middle by the potentials at their atoms. The insulator's edges are medians over 6 cells of the glass alone, which PET-MAD quenched and r²SCAN relaxed. They are from PBE0 with 1/ε∞ of exact exchange, in one snapshot of PET-MAD's zero-point and 300 K vibrations. The sheet is cut from the 2H crystal, as r²SCAN+rVV10 relaxes that. Its edges are the free sheet's in HSE06, each moved as spin–orbit coupling moves r²SCAN's. The code is our DFT code, but for the crystal, the spin–orbit shifts and the glass's ε∞, which are VASP's.", "check_against_measurements": {"summary": "This method failed its check, against 20 barriers for holes by photoemission on MoS₂ and WS₂ of one or more layers. A change of insulator was 1.31 eV off (root mean square), where 0.5 was allowed and predicting no change gives 1.28. The values were 1.0 eV off, and the worst, one each of TiO₂ and ZnO, 2.5 eV. Three changes of channel on silica were 0.95 eV off, against 0.57. Six conduction edges by internal photoemission were from 0.4 eV too low to 1.4 eV too high. These figures are from before hydrogen was tethered to the anions in the melt. The channel's gap, which the barrier for electrons subtracts, is unchecked, as are the density, the permittivity and the bonds.", "properties": {}}, "caveats": ["The barriers rest on the dipoles of the film's faces, which the potential and the assumed amount of hydrogen set, and the standard errors leave that out. The potential feels no long-range field, and nothing keeps a film unpolarised. So a stack's barriers are for the film's middle, between faces whose own can differ by 2 eV. An insulator that is grown on a sheet may meet it quite differently, and its screening of the sheet's gap isn't included.", "A stack has a gap if r²SCAN gives it over 0.3 eV at its one k-point. The others are averaged in, and the mean is unsound if they are the majority.", "By our own rule, a cell is partly crystallised if its cations' strongest Bragg peak is over half a perfect crystal's. Glassy ones have 0.15 to 0.4 of it, and some lie between.", "The hybrid's gaps of these glasses can miss those of real films by about 2 eV either way. Silica's is 9.9 eV against a measured 8.9 (Afanas'ev and Stesmans, 2000).", "The quick quench leaves defects in some films, such as molecules of water, or silicon with under four anions."], "this_stack": {"electron_barrier_ev": 2.491, "hole_barrier_ev": 1.382, "r2scan_gap_at_one_k_point_ev": 2.07}, "mean_of_all_stacks": {"electron_barrier_ev": 2.825, "hole_barrier_ev": 1.046, "percent_with_a_gap": 100.0}, "partly_crystallised": false, "strongest_bragg_peak_of_the_cations": 0.3, "closest_pair_across_without_hydrogen": {"atoms": "S–O", "angstrom": 2.86}, "hydrogens_on_no_anion": 0, "quench_ps": 14.4, "structure_from_learned_potential": {"lattice_angstrom": [[11.0, 0.0, 0.0], [-5.5, 9.526, 0.0], [0.0, 0.0, 23.135]], "sites_fractional": [["Mo", 0.1601, 0.6639, 0.0611], ["S", 0.8289, 0.3322, 0.9961], ["S", 0.8287, 0.3323, 0.1284], ["Mo", 0.3261, 0.9967, 0.0611], ["S", 0.9933, 0.6649, 0.9943], ["S", 0.9943, 0.6655, 0.1287], ["Mo", 0.1603, 0.1641, 0.0609], ["S", 0.8265, 0.8308, 0.9937], ["S", 0.8254, 0.8293, 0.1266], ["Mo", 0.3274, 0.4989, 0.0604], ["S", 0.9937, 0.1645, 0.9936], ["S", 0.9943, 0.1641, 0.1285], ["Mo", 0.4925, 0.8298, 0.0609], ["S", 0.1592, 0.4966, 0.9936], ["S", 0.1618, 0.4983, 0.1285], ["Mo", 0.4934, 0.3314, 0.0614], ["S", 0.1606, 0.9975, 0.9935], ["S", 0.1593, 0.9961, 0.1275], ["Mo", 0.658, 0.6633, 0.0606], ["S", 0.3277, 0.3313, 0.9936], ["S", 0.3271, 0.3335, 0.1276], ["Mo", 0.8271, 0.9979, 0.0609], ["S", 0.4933, 0.6645, 0.9931], ["S", 0.4923, 0.6644, 0.1281], ["Mo", 0.6593, 0.1637, 0.0621], ["S", 0.3265, 0.831, 0.9937], ["S", 0.3268, 0.8305, 0.1283], ["Mo", 0.8272, 0.4993, 0.0617], ["S", 0.4928, 0.1643, 0.9947], ["S", 0.4914, 0.164, 0.1287], ["Mo", 0.9938, 0.8306, 0.0606], ["S", 0.6604, 0.4971, 0.9939], ["S", 0.6594, 0.4985, 0.1286], ["Mo", 0.9955, 0.3309, 0.0616], ["S", 0.6601, 0.998, 0.9942], ["S", 0.659, 0.9963, 0.1286], ["Sc", 0.701, 0.7084, 0.4496], ["O", 0.6605, 0.6008, 0.6578], ["Sc", 0.7465, 0.878, 0.3101], ["O", 0.5265, 0.5144, 0.4643], ["O", 0.3558, 0.9222, 0.5875], ["O", 0.2533, 0.0826, 0.5666], ["Sc", 0.1505, 0.4234, 0.809], ["O", 0.9561, 0.2872, 0.8469], ["O", 0.6729, 0.7267, 0.541], ["O", 0.8412, 0.9148, 0.8424], ["Sc", 0.9025, 0.5434, 0.3884], ["Sc", 0.87, 0.3066, 0.7242], ["Sc", 0.9275, 0.0951, 0.4345], ["O", 0.7205, 0.0378, 0.3286], ["Sc", 0.0207, 0.6866, 0.5027], ["O", 0.6794, 0.2032, 0.8835], ["Sc", 0.4534, 0.5481, 0.5515], ["Sc", 0.3166, 0.3863, 0.4337], ["Sc", 0.3701, 0.748, 0.7806], ["Sc", 0.5656, 0.0864, 0.613], ["O", 0.3869, 0.3462, 0.3574], ["Sc", 0.9078, 0.0995, 0.8064], ["Sc", 0.3587, 0.0262, 0.5057], ["O", 0.042, 0.0095, 0.4644], ["O", 0.9398, 0.4046, 0.3419], ["O", 0.3935, 0.2006, 0.4506], ["O", 0.0158, 0.8291, 0.5586], ["O", 0.5106, 0.4039, 0.5774], ["Sc", 0.3563, 0.2287, 0.6307], ["O", 0.445, 0.5113, 0.2701], ["Sc", 0.1841, 0.3772, 0.679], ["Sc", 0.4889, 0.5728, 0.7036], ["Sc", 0.0742, 0.0802, 0.2983], ["Al", 0.6657, 0.4458, 0.6298], ["O", 0.0747, 0.561, 0.4421], ["Sc", 0.7469, 0.251, 0.3376], ["O", 0.6421, 0.6886, 0.3571], ["O", 0.862, 0.6569, 0.7779], ["O", 0.9032, 0.9465, 0.2499], ["O", 0.0344, 0.7265, 0.3468], ["Sc", 0.2244, 0.7812, 0.3131], ["O", 0.2275, 0.6059, 0.296], ["O", 0.359, 0.5558, 0.6294], ["Sc", 0.5942, 0.9815, 0.4051], ["Sc", 0.8985, 0.1828, 0.5984], ["O", 0.4773, 0.9672, 0.7296], ["Sc", 0.0838, 0.4051, 0.4971], ["O", 0.265, 0.4126, 0.5153], ["Sc", 0.8263, 0.7506, 0.606], ["Sc", 0.325, 0.7213, 0.6034], ["O", 0.3176, 0.5557, 0.3991], ["O", 0.2495, 0.0411, 0.6856], ["O", 0.7067, 0.8975, 0.4499], ["O", 0.8432, 0.9483, 0.7301], ["O", 0.5542, 0.187, 0.5356], ["O", 0.4082, 0.7044, 0.5244], ["O", 0.7098, 0.0802, 0.5545], ["O", 0.2621, 0.6196, 0.8492], ["O", 0.1939, 0.8451, 0.4615], ["Al", 0.8386, 0.351, 0.8542], ["Al", 0.7351, 0.4852, 0.7558], ["O", 0.981, 0.1801, 0.5185], ["O", 0.4811, 0.2893, 0.2789], ["Sc", 0.7649, 0.7787, 0.7837], ["O", 0.3562, 0.3482, 0.6997], ["Sc", 0.5777, 0.1082, 0.8062], ["O", 0.3433, 0.9287, 0.2607], ["Sc", 0.5376, 0.9884, 0.2743], ["O", 0.4843, 0.9086, 0.842], ["O", 0.5682, 0.7587, 0.7504], ["Sc", 0.017, 0.0261, 0.6828], ["Sc", 0.4242, 0.6583, 0.3174], ["Sc", 0.0364, 0.6732, 0.735], ["O", 0.1319, 0.202, 0.628], ["O", 0.2343, 0.1626, 0.237], ["O", 0.1523, 0.2902, 0.2987], ["O", 0.0051, 0.3693, 0.6506], ["O", 0.1405, 0.6945, 0.6553], ["O", 0.2968, 0.5465, 0.743], ["O", 0.5608, 0.818, 0.2681], ["O", 0.5786, 0.491, 0.7695], ["O", 0.9857, 0.8274, 0.6728], ["O", 0.8835, 0.7015, 0.4428], ["O", 0.552, 0.2556, 0.649], ["Sc", 0.3897, 0.3096, 0.7831], ["Sc", 0.1262, 0.4305, 0.3481], ["O", 0.1316, 0.6144, 0.5513], ["O", 0.7177, 0.4308, 0.3456], ["O", 0.9308, 0.9725, 0.3622], ["O", 0.3988, 0.818, 0.3685], ["Sc", 0.1648, 0.8827, 0.6217], ["O", 0.8059, 0.4625, 0.6871], ["O", 0.5469, 0.867, 0.6259], ["Al", 0.3272, 0.9898, 0.7412], ["O", 0.9115, 0.5144, 0.8854], ["Sc", 0.3057, 0.7268, 0.4482], ["O", 0.0187, 0.4917, 0.7609], ["O", 0.7478, 0.1453, 0.6618], ["O", 0.8951, 0.9761, 0.6086], ["O", 0.9107, 0.3579, 0.5492], ["Sc", 0.6555, 0.9505, 0.7043], ["O", 0.6726, 0.1992, 0.2515], ["O", 0.4753, 0.9364, 0.4752], ["O", 0.7451, 0.1069, 0.7722], ["Sc", 0.0631, 0.0564, 0.5465], ["O", 0.4065, 0.1329, 0.79], ["O", 0.7787, 0.172, 0.4248], ["O", 0.0956, 0.299, 0.4195], ["O", 0.1992, 0.0268, 0.3463], ["Al", 0.3283, 0.3301, 0.2766], ["O", 0.7447, 0.4077, 0.4621], ["Sc", 0.3965, 0.1652, 0.3637], ["Sc", 0.5612, 0.3585, 0.4953], ["O", 0.2198, 0.8173, 0.7677], ["O", 0.7336, 0.3383, 0.7906], ["Sc", 0.7461, 0.2421, 0.4982], ["O", 0.8181, 0.554, 0.5816], ["O", 0.0398, 0.2355, 0.7399], ["O", 0.538, 0.1063, 0.3561], ["Sc", 0.5844, 0.491, 0.3264], ["Sc", 0.6091, 0.8759, 0.5342], ["Sc", 0.0506, 0.886, 0.4019], ["Sc", 0.9732, 0.5154, 0.6121], ["O", 0.2508, 0.3201, 0.8267], ["H", 0.7341, 0.2358, 0.2184], ["H", 0.5304, 0.2649, 0.2507], ["H", 0.8927, 0.9312, 0.2087], ["H", 0.2853, 0.1142, 0.2289], ["H", 0.4832, 0.8845, 0.882], ["H", 0.9036, 0.5867, 0.8653], ["H", 0.2167, 0.648, 0.8773], ["H", 0.6816, 0.1515, 0.9167]]}, "structure_after_r2scan": {"lattice_angstrom": [[11.0, 0.0, 0.0], [-5.5, 9.526, 0.0], [0.0, 0.0, 23.135]], "sites_fractional": [["Mo", 0.1691, 0.664, 0.0595], ["S", 0.8376, 0.3325, 0.9939], ["S", 0.8369, 0.3321, 0.1273], ["Mo", 0.3354, 0.997, 0.0595], ["S", 0.0031, 0.6652, 0.9923], ["S", 0.0036, 0.6657, 0.1274], ["Mo", 0.1697, 0.1644, 0.0591], ["S", 0.8362, 0.8314, 0.9912], ["S", 0.8347, 0.8297, 0.1249], ["Mo", 0.3362, 0.4986, 0.0586], ["S", 0.0034, 0.1652, 0.9916], ["S", 0.0036, 0.1638, 0.1271], ["Mo", 0.5025, 0.8305, 0.0589], ["S", 0.1679, 0.497, 0.9916], ["S", 0.1708, 0.4982, 0.1272], ["Mo", 0.5027, 0.3316, 0.0594], ["S", 0.1697, 0.9978, 0.9913], ["S", 0.1686, 0.9966, 0.1263], ["Mo", 0.6679, 0.6636, 0.0585], ["S", 0.3364, 0.3313, 0.9914], ["S", 0.3362, 0.333, 0.1261], ["Mo", 0.8367, 0.9987, 0.0589], ["S", 0.5023, 0.6645, 0.9907], ["S", 0.5023, 0.6642, 0.1264], ["Mo", 0.6687, 0.1647, 0.0601], ["S", 0.3352, 0.8305, 0.9916], ["S", 0.3364, 0.8302, 0.1267], ["Mo", 0.8366, 0.4994, 0.0599], ["S", 0.5015, 0.1641, 0.9926], ["S", 0.5008, 0.1641, 0.1273], ["Mo", 0.0033, 0.8311, 0.059], ["S", 0.67, 0.4972, 0.9915], ["S", 0.6687, 0.4986, 0.127], ["Mo", 0.0039, 0.331, 0.0601], ["S", 0.6697, 0.9988, 0.992], ["S", 0.6688, 0.997, 0.127], ["Sc", 0.6991, 0.7082, 0.45], ["O", 0.6556, 0.6011, 0.6579], ["Sc", 0.7444, 0.8764, 0.3103], ["O", 0.5244, 0.5145, 0.4654], ["O", 0.3534, 0.9224, 0.5879], ["O", 0.2497, 0.0829, 0.5671], ["Sc", 0.1467, 0.4249, 0.8099], ["O", 0.9525, 0.2883, 0.8484], ["O", 0.6703, 0.7266, 0.5412], ["O", 0.8319, 0.9144, 0.8437], ["Sc", 0.9005, 0.5422, 0.3891], ["Sc", 0.868, 0.3074, 0.7249], ["Sc", 0.9254, 0.0954, 0.4346], ["O", 0.7186, 0.0358, 0.3296], ["Sc", 0.0201, 0.6882, 0.5023], ["O", 0.678, 0.2, 0.8837], ["Sc", 0.4512, 0.5487, 0.5521], ["Sc", 0.3161, 0.3872, 0.4343], ["Sc", 0.3685, 0.7507, 0.7806], ["Sc", 0.5627, 0.0862, 0.6139], ["O", 0.387, 0.3476, 0.358], ["Sc", 0.9033, 0.0999, 0.8072], ["Sc", 0.3573, 0.028, 0.5063], ["O", 0.0377, 0.0075, 0.4648], ["O", 0.938, 0.4032, 0.3429], ["O", 0.3929, 0.2024, 0.4518], ["O", 0.0126, 0.8271, 0.559], ["O", 0.5055, 0.4026, 0.5788], ["Sc", 0.3519, 0.2293, 0.6315], ["O", 0.4425, 0.5087, 0.2696], ["Sc", 0.1805, 0.3792, 0.68], ["Sc", 0.484, 0.5734, 0.7043], ["Sc", 0.0729, 0.0791, 0.2985], ["Al", 0.6612, 0.4452, 0.6312], ["O", 0.0753, 0.562, 0.442], ["Sc", 0.745, 0.2503, 0.3386], ["O", 0.6387, 0.6873, 0.3574], ["O", 0.8596, 0.6582, 0.7792], ["O", 0.902, 0.9405, 0.2503], ["O", 0.0346, 0.7262, 0.3481], ["Sc", 0.222, 0.7805, 0.3127], ["O", 0.2254, 0.6052, 0.296], ["O", 0.3554, 0.5559, 0.6299], ["Sc", 0.5929, 0.9812, 0.406], ["Sc", 0.8973, 0.1839, 0.5991], ["O", 0.4753, 0.9693, 0.7291], ["Sc", 0.082, 0.4052, 0.4973], ["O", 0.263, 0.4131, 0.5157], ["Sc", 0.8213, 0.7479, 0.6058], ["Sc", 0.3205, 0.7202, 0.6036], ["O", 0.3171, 0.5563, 0.3988], ["O", 0.2448, 0.0405, 0.6858], ["O", 0.7049, 0.8978, 0.4502], ["O", 0.843, 0.9502, 0.7319], ["O", 0.5527, 0.1883, 0.5369], ["O", 0.4054, 0.7046, 0.5246], ["O", 0.7074, 0.0801, 0.5551], ["O", 0.26, 0.6231, 0.8493], ["O", 0.1928, 0.8466, 0.4617], ["Al", 0.8341, 0.3508, 0.8548], ["Al", 0.7325, 0.4868, 0.7572], ["O", 0.9771, 0.1784, 0.5186], ["O", 0.4798, 0.2869, 0.28], ["Sc", 0.7586, 0.7772, 0.7851], ["O", 0.3522, 0.3491, 0.701], ["Sc", 0.5746, 0.1103, 0.8058], ["O", 0.3411, 0.9298, 0.2605], ["Sc", 0.5344, 0.987, 0.2768], ["O", 0.4805, 0.9115, 0.842], ["O", 0.5657, 0.7602, 0.751], ["Sc", 0.0124, 0.0218, 0.6827], ["Sc", 0.4223, 0.6569, 0.317], ["Sc", 0.0327, 0.6745, 0.7352], ["O", 0.1254, 0.2015, 0.6293], ["O", 0.2338, 0.1608, 0.2371], ["O", 0.1522, 0.2891, 0.2996], ["O", 0.0018, 0.3711, 0.6515], ["O", 0.1377, 0.6944, 0.6551], ["O", 0.2929, 0.5492, 0.7429], ["O", 0.5596, 0.8181, 0.2681], ["O", 0.577, 0.4948, 0.7704], ["O", 0.9817, 0.8247, 0.6731], ["O", 0.8818, 0.701, 0.4428], ["O", 0.5479, 0.2553, 0.6506], ["Sc", 0.3887, 0.312, 0.7842], ["Sc", 0.1251, 0.4304, 0.3485], ["O", 0.1287, 0.6143, 0.5513], ["O", 0.7157, 0.4297, 0.346], ["O", 0.9295, 0.9725, 0.3623], ["O", 0.3987, 0.8194, 0.3674], ["Sc", 0.1619, 0.8821, 0.6219], ["O", 0.802, 0.4642, 0.6883], ["O", 0.5445, 0.8672, 0.6264], ["Al", 0.3247, 0.9912, 0.7409], ["O", 0.8976, 0.5124, 0.8868], ["Sc", 0.3039, 0.7265, 0.4481], ["O", 0.0136, 0.4935, 0.7626], ["O", 0.7464, 0.1459, 0.6622], ["O", 0.8906, 0.9734, 0.6091], ["O", 0.9096, 0.3577, 0.5497], ["Sc", 0.6544, 0.9517, 0.7048], ["O", 0.6702, 0.1962, 0.2519], ["O", 0.4734, 0.9368, 0.4758], ["O", 0.7419, 0.1078, 0.7723], ["Sc", 0.0584, 0.0541, 0.5468], ["O", 0.4032, 0.1342, 0.7894], ["O", 0.7766, 0.1724, 0.4248], ["O", 0.0945, 0.2997, 0.4202], ["O", 0.1985, 0.0285, 0.347], ["Al", 0.327, 0.3275, 0.2773], ["O", 0.7445, 0.4079, 0.4626], ["Sc", 0.3963, 0.1667, 0.3649], ["Sc", 0.5616, 0.3602, 0.4967], ["O", 0.2181, 0.8187, 0.7673], ["O", 0.7285, 0.3383, 0.7915], ["Sc", 0.7442, 0.2415, 0.4989], ["O", 0.8112, 0.5502, 0.5822], ["O", 0.0357, 0.2441, 0.7423], ["O", 0.5363, 0.106, 0.3569], ["Sc", 0.5833, 0.4907, 0.3257], ["Sc", 0.6068, 0.8764, 0.5348], ["Sc", 0.0494, 0.8866, 0.4021], ["Sc", 0.9692, 0.5149, 0.612], ["O", 0.2497, 0.3241, 0.8269], ["H", 0.7337, 0.2338, 0.2195], ["H", 0.5295, 0.2598, 0.253], ["H", 0.891, 0.9225, 0.2092], ["H", 0.2835, 0.1095, 0.2321], ["H", 0.4764, 0.8869, 0.8821], ["H", 0.9019, 0.5873, 0.8636], ["H", 0.2167, 0.6541, 0.8774], ["H", 0.6861, 0.1415, 0.9127]]}, "definitions": "The barrier for holes is the channel's valence edge less the insulator's, and that for electrons is the insulator's conduction edge less the channel's. By our own rule, the glass's valence edge passes over one filled level for every 20 anions, which in oxides usually puts it 0.2 to 0.7 eV under the highest, and with nitrogen can put it further. Its conduction edge passes over up to as many empty levels that are spread over fewer than ten atoms.", "run_times": ["r²SCAN and HSE06 on the channel in our DFT code, 2 runs (3 to 12 atoms): 8 to 30 s each on 16 vCPUs (AMD EPYC, Intel Xeon).", "melt, quench and vibrations of the glass with PET-MAD, 6 runs (105 atoms): 1,690 to 1,758 s each on 4 vCPUs (AMD EPYC).", "r²SCAN relaxation of the glass in our DFT code, 6 runs (105 atoms): 90 to 302 s each on 16 vCPUs (AMD EPYC, Intel Xeon).", "levels of the glass in our DFT code, once with HSE06 and twice with dielectric-dependent PBE0, 6 runs (105 atoms): 228 to 776 s each on 16 vCPUs (AMD EPYC, Intel Xeon).", "melt and quench of the film with PET-MAD, 16 runs (132 atoms): 1,525 to 1,993 s each on 4 vCPUs (AMD EPYC).", "relaxation of the sheet on the film with PET-MAD and D3, 16 runs (168 atoms): 398 to 735 s each on 4 vCPUs (AMD EPYC).", "r²SCAN+rVV10 relaxation of the stack in our DFT code, 16 runs (168 atoms): 62 to 226 s each on 16 vCPUs (AMD EPYC, Intel Xeon)."]}